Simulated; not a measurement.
{"formula": "Bi5CuS8", "space_group": "C2", "property": "Seebeck coefficient against doping and temperature", "of": {"carriers": "holes"}, "method": {"name": "Boltzmann equation at a constant relaxation time, on r²SCAN's bands with spin–orbit coupling", "program": "The DFT code and BoltzTraP2 26.3.1", "known_error": "In our tests on six undoped semimetals at 300 K, it had the wrong sign in four, and missed the measured coefficients by 9 to 177 μV/K. In later tests with the DFT code on ScAs and WSi₂, whose bands overlap by over 1 eV, it had the right signs, and missed their small coefficients by up to 7 μV/K. In our tests on 18 doped crystals with gaps under 1 eV in r²SCAN, it missed 76 measured coefficients by 24 μV/K in the median, and nine in ten by under 100. Our checks add no k-points between the lines that a note describes, so a value can occasionally be off by several times what they show, above all where many bands cross near an edge, as in a supercell."}, "notes": ["Each mass is that of one parabolic band with as many holes and the same conductivity or Seebeck coefficient. Those are of the holes alone, and count the undoped crystal's own among them.", "While one sign of carrier conducts, the coefficient depends on how the relaxation time changes with energy, and not on its length. The second set of values has scattering in proportion to the density of states, which in doped crystals missed measurements by more, nearly always falling short, and sometimes had the wrong sign. Among undoped semimetals it had the measured sign in CoSi, NbP, NbAs, TaAs and ScAs, but on r²SCAN's bands not in Fe₂VAl.", "Doping only moves the Fermi level in the static crystal's bands, which is crude at 10²¹ per cm³. Phonon drag and polarons are left out, and whether the crystal can be so doped or so heated isn't calculated.", "The remaining notes are on the crystal's structure and ground state.", "r²SCAN puts Cu's and Ag's filled d levels too high, so such a compound's gap is typically 0.6 to 1.1 eV too narrow, and can close.", "With spin–orbit coupling a gap in r²SCAN is usually too narrow, so it needn't be nearer the real one than the gap without."], "caution": "Some of these results are doubtful; see the notes after them.", "values": {"net_doping_per_cm3": [1e+18, 1e+19, 1e+20, 1e+21], "seebeck_coefficient_microvolt_per_K": {"300 K": [-20, 11, 122, 40], "600 K": [-20, -10, 79, 73], "900 K": [-22, -17, 32, 89]}, "seebeck_coefficient_with_scattering_by_density_of_states_microvolt_per_K": {"300 K": [-104, -95, 23, 1], "600 K": [-109, -109, -88, 10], "900 K": [-98, -99, -104, -15]}, "seebeck_coefficient_by_axis_microvolt_per_K": {"best conducting": {"300 K": [-81, -57, 131, 37], "600 K": [-71, -64, 123, 70], "900 K": [-66, -63, -24, 89]}, "second": {"300 K": [44, 75, 110, 44], "600 K": [42, 53, 26, 77], "900 K": [38, 44, 90, 87]}, "third": {"300 K": [145, 150, 113, 39], "600 K": [160, 164, 164, 67], "900 K": [158, 161, 171, 95]}}, "conductivity_over_relaxation_time_1e18_per_ohm_m_s": {"300 K": [2.1, 2.0, 3.9, 23], "600 K": [4.9, 4.8, 5.3, 21], "900 K": [7.7, 7.7, 7.6, 19]}, "conductivity_over_relaxation_time_by_axis_1e18_per_ohm_m_s": {"best conducting": {"300 K": [3.4, 3.2, 6.3, 36], "600 K": [8.6, 8.3, 7.5, 33], "900 K": [14, 14, 12, 29]}, "second": {"300 K": [2.5, 2.6, 4.4, 29], "600 K": [5.7, 5.7, 7.5, 26], "900 K": [8.6, 8.6, 9.5, 24]}, "third": {"300 K": [0.28, 0.33, 0.89, 4.3], "600 K": [0.47, 0.5, 0.85, 3.9], "900 K": [0.64, 0.66, 0.9, 3.4]}}, "undoped_seebeck_coefficient_microvolt_per_K": {"300 K": -24, "600 K": -21, "900 K": -22}, "undoped_seebeck_coefficient_with_scattering_by_density_of_states_microvolt_per_K": {"300 K": -105, "600 K": -109, "900 K": -98}, "undoped_seebeck_coefficient_by_axis_microvolt_per_K": {"best conducting": {"300 K": -83, "600 K": -71, "900 K": -67}, "second": {"300 K": 40, "600 K": 41, "900 K": 38}, "third": {"300 K": 144, "600 K": 160, "900 K": 158}}, "undoped_conductivity_over_relaxation_time_1e18_per_ohm_m_s": {"300 K": 2.1, "600 K": 4.9, "900 K": 7.7}, "undoped_conductivity_over_relaxation_time_by_axis_1e18_per_ohm_m_s": {"best conducting": {"300 K": 3.5, "600 K": 8.6, "900 K": 14}, "second": {"300 K": 2.5, "600 K": 5.7, "900 K": 8.5}, "third": {"300 K": 0.28, "600 K": 0.47, "900 K": 0.64}}, "undoped_carriers_of_each_sign_per_cm3": {"300 K": 1.9e+19, "600 K": 5.1e+19, "900 K": 9.2e+19}, "fermi_level_below_the_valence_band_top_eV": {"300 K": [-0.01, 0.0, 0.05, 0.22], "600 K": [-0.03, -0.03, 0.02, 0.21], "900 K": [-0.06, -0.06, -0.02, 0.18]}, "conductivity_mass_in_electron_masses": {"300 K": [0.75, 0.75, 0.79, 1.2], "600 K": [0.92, 0.92, 0.95, 1.3], "900 K": [1.1, 1.1, 1.2, 1.6]}, "seebeck_mass_in_electron_masses": {"300 K": [1.3, 1.3, 1.3, 1.3], "600 K": [1.3, 1.3, 1.3, 1.3], "900 K": [1.3, 1.3, 1.3, 1.2]}, "highest_power_factor_over_relaxation_time_1e10_W_per_m_K2_s": {"300 K": 6.9, "600 K": 14, "900 K": 15}, "doping_at_that_power_factor_per_cm3": {"300 K": 2e+20, "600 K": 5e+20, "900 K": 8e+20}, "seebeck_coefficient_at_that_power_factor_microvolt_per_K": {"300 K": 100, "600 K": 104, "900 K": 99}, "with_a_coefficient_of_at_least_100_microvolt_per_K": {"highest_power_factor_over_relaxation_time_1e10_W_per_m_K2_s": {"900 K": 15}, "doping_at_that_power_factor_per_cm3": {"900 K": 7e+20}, "seebeck_coefficient_at_that_power_factor_microvolt_per_K": {"900 K": 100}}, "overlap_of_these_bands_eV": 0.02}, "structure": {"cell": {"a": 13.155, "b": 4.054, "c": 14.283, "beta": 114.47}, "sites": [["Bi", "2a", 0, 0, 0], ["Bi", "4c", 0.1561, 0.5033, 0.8447], ["Bi", "4c", 0.2154, 0.5461, 0.3655], ["Cu", "2b", 0, 0.7221, 0.5], ["S", "4c", 0.0061, 0.9959, 0.8052], ["S", "4c", 0.1259, 1.0018, 0.4523], ["S", "4c", 0.1424, 0.5185, 0.6531], ["S", "4c", 0.1631, 0.4933, 0.0681]], "relaxed_in": "r²SCAN", "starting_structure": "a calculated one from the Materials Project"}, "ground_state": {"method": "r²SCAN", "program": "dft", "energy_above_hull_meV_per_atom": 11, "magnetic_order": "none"}, "notes_on_the_results": {"notes": ["The undoped crystal's own electrons and holes change the coefficient by 10 μV/K or more up to 10²⁰ per cm³ at 300 K, up to 10²⁰ at 600 K and up to 10²¹ at 900 K, and the second set's often at heavier doping and lower temperature too. Those values, of which some even have their sign reversed, hang on the overlap, and on giving electrons and holes the same relaxation time. r²SCAN can close a real gap. HSE06 gives these bands a gap of 0.32 eV.", "The bands have an overlap of 0.02 eV, against a gap of 0.27 eV without spin–orbit coupling. A narrow gap or an overlap can change much with the method, and these results with it.", "The sums count the calculated bands' states within 1.2 eV of the band edges, with BoltzTraP2's limit on the Fermi function's argument (fd._FD_XMAX) set to 60. For the second set, our script finds the mean squared velocity at each energy in bins of 0.005 meV, on up to eight randomly shifted k-meshes.", "BoltzTraP2 interpolated the bands from 479 k-points that symmetry leaves distinct, and misses further points near the edges by about 1 meV. The crystal's lattice planes lie up to 13.0 Å apart, so each k-point near a band edge was put on a line of 12 across the zone, at right angles to those planes. As a check, the sums were repeated with lines of half as many, and with a Fourier series that is smoother from one line to the next, and on a coarser mesh of the interpolated bands, each time with other random shifts. That changes the given tables of Seebeck coefficients and conductivities by 2% or less, with a coefficient's size taken as at least 86 μV/K and at most 500.", "The undoped values hang on the overlap, and the coefficient above all on the assumption that electrons and holes have the same relaxation time.", "The values without an axis are for grains of all orientations side by side. In so low a symmetry the axes are the conductivity's principal ones, which are found anew at each doping and temperature. It can conduct under 5% as well along the third as it does at best, so the coefficient there is of little use, and a few carriers of the other sign can set it.", "The highest power factor is sought among the dopings of 10¹⁷ to 10²¹ per cm³ that give the coefficient the carriers' own sign, and leave the Fermi level within 0.5 eV of the overlap. At 900 K its coefficient is under 100 μV/K in size, so the carriers' own conduction of heat would leave a poor thermoelectric."]}, "run_times": {"this_property": ["r²SCAN+SOC single point with band energies, 3 runs (14 atoms, 64 k-points): from 37 s (bands at 40 k-points) to 1.8 min (bands at 127 k-points) on 16 vCPUs (AMD EPYC), summing to 4.1 min.", "r²SCAN+SOC single point with band energies (14 atoms, 64 k-points, bands at 220 k-points): 7.0 min on 16 vCPUs (Intel Xeon).", "BoltzTraP2, band interpolation and Boltzmann transport, 4 runs (14 atoms, 18 bands): from 15 s (329 irreducible k-points) to 31 s (479 irreducible k-points) on 4 vCPUs (AMD EPYC), summing to 84 s.", "Together these used 3.1 vCPU-hours."]}}